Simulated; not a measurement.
{"formula": "Na2PdAuIn4", "space_group": "Amm2", "property": "optical response and colour of a metal", "method": {"name": "r²SCAN", "program": "dft", "known_error": "In our tests on 21 metals, its reflectance near 633 nm missed the measured one by 4 percentage points in the median, but by 19 to 28 in copper, TiN and AuAl₂, and in an earlier test by 38 in VN."}, "notes": ["The spectrum is that of independent particles, without local fields or spin–orbit coupling. The free electrons' damping isn't calculated, but taken as 0.1 eV. The transitions between bands are smeared by 0.1 eV, and their lifetimes, which would smooth peaks and dips, are left out.", "A reflectance is a flat surface's at normal incidence, and the colour is that of its mirror reflection in daylight. They and ε are means over polarisations. The film is free-standing and has that mean ε, and the sunlight is AM1.5G. The sphere is far smaller than the wavelength, and a value for a range is a mean over photon energy.", "The lowest plasmon is taken as the first energy at which ε₁ rises through zero with an ε₂ under 2, or under 5 if that zero is sharp. The strongest peak of energy loss can lie far higher. Over 8 eV ε₁ often grazes zero, so the plasmon can be many eV wide, and another zero could have counted. Its energy hasn't been tested against measurement."], "structure": {"cell": {"a": 8.018, "b": 4.395, "c": 10.25}, "sites": [["Na", "2a", 0, 0, 0], ["Na", "2b", 0.5, 0, 0.1328], ["Pd", "2a", 0, 0, 0.2839], ["Au", "2b", 0.5, 0, 0.8468], ["In", "4c", 0.1911, 0, 0.7078], ["In", "4c", 0.2965, 0, 0.4217]], "relaxed_in": "r²SCAN", "starting_structure": "a calculated one from the Open Quantum Materials Database"}, "values": {"unscreened_plasma_energy_of_free_electrons_eV": 4.86, "least_unscreened_plasma_energy_over_polarisations_eV": 3.97, "polarisation_of_plasmon_and_onset": "along b", "lowest_plasmon_eV": 10.78, "interband_onset_eV": null, "reflectance_percent": {"450 nm": 62, "550 nm": 63, "633 nm": 65, "650 nm": 66}, "permittivity_at_633_nm": {"ε1": -10, "ε2": 19}, "interband_ε2": {"0.5 eV": 75, "0.75 eV": 43, "1 eV": 34, "1.25 eV": 29, "1.5 eV": 25, "2 eV": 18, "3 eV": 8.9, "5 eV": 3.4}, "plasmonic_quality_−ε1/ε2_at_633_nm": 0.53, "colour_CIELAB": {"L*": 83, "a*": 1, "b*": 2, "C*": 2}, "sunlight_absorbed_by_an_opaque_piece_percent": 33, "daylight_through_a_10_nm_film_percent": 25, "width_of_hyperbolic_range_eV": 0.0, "absorption_of_a_small_sphere_in_water_um2_per_um3": {"400 to 700 nm": 19, "700 to 1350 nm": 4.7}, "mean_interband_ε2_from_800_to_2500_nm": 38}, "ground_state": {"method": "r²SCAN", "program": "dft", "energy_above_hull_meV_per_atom": 3, "magnetic_order": "none"}, "notes_on_the_results": {"notes": ["The free electrons' plasma energy is 4.86 eV (5.2 along a, 5.3 along b and 4.0 along c). The plasmon is given for light polarised along b, where the crystal conducts best. With the transitions between bands, the lowest plasmon lies at 10.78 eV, where that polarisation's ε₁ rises through zero and ε₂, with the free electrons' part, is 0.74.", "For light polarised along b, the ε₂ of the transitions between bands is already over 1 at 0.3 eV, the lowest energy that is looked at, so no onset is given. A clear window, in which it stays under 1 just above the plasmon, is looked for only where the plasmon lies under 5 eV.", "At 633 nm, depending on the polarisation, it reflects 66% along a, 67% along b and 62% along c, a contrast of 5 points.", "The absorption of a small sphere of it in water has no strong, clear peak between 0.5 and 5 eV, but rises to 156 μm² per μm³ by 5 eV. The sphere's plasmon needs ε₁ near −3.5 and a small ε₂."]}, "run_times": {"this_property": ["r²SCAN single point with independent-particle optics (8 atoms, 400 k-points, 200-point k-mesh for the optics, 112 bands, k·p interpolation between the k-points): 2.0 min on 4 vCPUs (Intel Xeon)."]}}